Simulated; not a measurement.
{"formula": "Rb2PuBr2Cl4", "space_group": "C2/m", "property": "magnetic ground state among collinear orders", "method": {"name": "r²SCAN+rVV10", "program": "dft", "known_error": "On compounds of Ce, Yb and the actinides in our tests, it told rightly whether a magnet has a net moment or is an antiferromagnet in 29 of 41, and gave moments to 30 of 43 that have no magnetic order."}, "notes": ["The moments are spins alone, and a site's is that within a sphere whose radius is about 0.4 of its atom's shortest bond.", "The values with spin–orbit coupling rest on a further run, with no atom moved and the spins started along c. All the others leave it out. A small change in an actinide's spin doesn't show that the coupling matters little.", "A partly filled 5f shell has several states in r²SCAN, and a calculation can end in one that is up to 0.1 eV per atom above the lowest, with another gap and another ranking of the magnetic orders. An order of the 5f electrons can distort a crystal far more here than it really does: in our tests it strained a cubic one by 3.5%.", "The moments on plutonium are the spins alone, without the orbital moment, which opposes the spin and is usually as large or larger. The real moments on plutonium, and their order, may be quite different, or they may vanish.", "r²SCAN puts the filled 5f levels of plutonium too high and the empty ones too low, so the real gap may be much wider than r²SCAN's, as it was by 1.5 to 2 eV in our tests of three dioxides."], "caution": "Some of these results are doubtful; see the notes after them.", "values": {"magnetic_order": "antiferromagnetic", "kind_of_order_is_decided_in_this_method": false, "net_moment_μB_per_formula_unit": 0.0, "site_moments_μB": {"Pu": [3.87, -3.87]}, "with_spin_orbit": {"sizes_of_spin_moments_μB": {"Pu": 3.68}}, "without_it_on_the_same_k_points": {"sizes_of_spin_moments_μB": {"Pu": 3.87}}, "list_of_orders_from_another_structure_or_filling": [{"order": "the ground state's order (spins opposed in half of the Pu–Pu pairs at 7.33 Å and half at 7.40 Å)", "energy_meV_per_magnetic_atom": -203}, {"order": "spins opposed in none of the Pu–Pu pairs at 7.33 Å and all at 7.40 Å", "energy_meV_per_magnetic_atom": -3.4}, {"order": "spins opposed in all of the Pu–Pu pairs at 7.33 Å and half at 7.40 Å", "energy_meV_per_magnetic_atom": -2.2}, {"order": "parallel spins", "energy_meV_per_magnetic_atom": 0}]}, "structure": {"cell": {"a": 12.752, "b": 7.245, "c": 7.432, "beta": 123.27}, "sites": [["Rb", "4i", 0.2405, 0, 0.7173], ["Pu", "2a", 0, 0, 0], ["Br", "4i", 0.2571, 0, 0.2045], ["Cl", "8j", 0.0278, 0.2471, 0.2745]], "relaxed_in": "r²SCAN+rVV10", "starting_structure": "a calculated one from the Alexandria database"}, "ground_state": {"method": "r²SCAN+rVV10", "program": "dft", "energy_above_hull_meV_per_atom": 1}, "notes_on_the_results": {"notes": ["By their coarse meshes of k-points, the list's energies can be several meV off.", "The crystal's relaxation began in space group I4/mmm with 9 atoms in the primitive cell, and didn't keep that symmetry.", "The magnetic order is undecided, since the lowest states are too close to rank with confidence. One of them has a net moment of 4.0 μB per formula unit, and the values are for another. Spins are parallel out to 7.25 Å, and opposed in all of the Pu–Pu pairs at 7.33 Å and in all at 7.43 Å. With its spins parallel, the net moment is 4.00 μB per formula unit, which counts the spin outside the spheres too.", "This is the lowest state found from four collinear starts. The list's distances and energies, per Pu, are from rougher runs with fewer k-points, on the structure to which parallel spins first relaxed. With the two compared states relaxed and with the full k-points, this state lies 0.3 meV per Pu below parallel spins.", "Parallel spins gain 251 meV per Pu by a distortion that changes the crystal's symmetry, to which an opposed order led, and the comparison allows for that. Much of that gain may come from another filling of the f orbitals, and not from the atoms' moves.", "The list is from before parallel spins gained 251 meV per Pu, so its differences hold much of that gain, and aren't couplings of the spins."]}}